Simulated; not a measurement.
{"fragment": "Ni", "formula": "Ni", "covered_by": "AlCl*, 7 in the cell, or 7.5 a nm²", "face": "NiAl(110)", "about": "Part of a network of reactions for the thermal atomic layer deposition of NiAl on itself. The slab was cut from the crystal at rev-vdW-DF2's lattice (a = 2.881 Å), and is 6.2 Å thick, with its lowest 50% of atoms held and Al and Ni outermost. In rev-vdW-DF2 it had the lowest surface energy of 8 endings of 5 low-index faces that aren't polar, each in its smallest cell, at chemical potentials midway between those of the film's equilibria with its two neighbouring solids. In rev-vdW-DF2's tests of this slab with Cl, CO and an adatom, a finer k-mesh than the energies' moved an energy of adsorption by up to 0.02 eV (1.2%), a wider cell (where the site was the same) by 0.01 eV (1.1%), and more held layers by 0.04 eV (2.9%), where the percentages are of those energies' mean size.", "method": "Plane-wave PAW DFT in our DFT code. rev-vdW-DF2 made the structures and vibrations, from starts that learned potentials proposed, and r²SCAN+rVV10, optB88-vdW and RPBE are single points on those structures. optB88-vdW is close kin to rev-vdW-DF2, so their agreement shows little. RPBE has no dispersion, so it binds large fragments too weakly, to the slab and to each other. A star marks what is adsorbed. Energies are electronic, with no zero-point energy unless they say so. PET-MAD ran with D3 dispersion. The slab is Al32Ni32, with its lowest 32 atoms held, in a cell of 0.94 nm² by 22.5 Å, with a dipole correction. Its k-mesh is 2×2 shifted for structures and 3×3 for energies, which are extrapolated from a Gaussian smearing of 0.2 eV. Each energy had a search for lower electronic states. rev-vdW-DF2's also tested for a magnet, and the other methods have spin only where it found one. In a bond or a structure the slab's atoms are marked (s) and the layer's (l), and z is from the slab's highest atom under the layer alone. Atoms count as bonded within 1.22 times the sum of their covalent radii plus 0.1 Å, and hollows of different stacking aren't told apart. Wavenumbers are with the slab held still, so by the reduced mass the stretch of a bond to one of its atoms is too low, by up to about half where that atom is much the lighter. The layer is held still too, so the stretch of a heavy atom's bond to one of its light atoms can be several times too low. The layer's copies are spectators, and whatever the equation names is added to them. Every structure has that same count, which stay whole on the slab but are arranged anew, and its energy is taken against the layer alone, as its own search arranged it, which needn't be the lowest way. What is added can squeeze the spectators into the rest of a small cell, which can cost more than on a wide face at this coverage. Only a metal atom that is added, bare or in a complex, may bond to spectators, and not if one of its ligands is their like. Any other bond to one counts as another species, and so as another step. Whether such a layer would form, or last at a process's temperature, isn't tested here.", "the_layer_alone_in_rev-vdW-DF2": {"copies_by_their_bonds": {"Al to 2 Al and 2 Ni": 7}, "contacts_of_bonding_length_between_copies": {"Al–Cl": 6, "Al–Al": 6}}, "known_errors": ["Against 9 binding energies of H, O and small molecules on Ru, Rh and Ir, derived from measurements, the mean absolute error was 0.33 eV (29% of the mean size) in rev-vdW-DF2, 0.49 (43%) in r²SCAN+rVV10, 0.33 (29%) in optB88-vdW and 0.29 (25%) in RPBE. In rev-vdW-DF2, all of them were too strong. RPBE's error is mostly that of NH₃ and two alkanes, which it binds too weakly or not at all. In rev-vdW-DF2, 7 differences between them of over 0.2 eV (0.61 on average) were 25% off, and 100% had the right sign. So rev-vdW-DF2 missed our pass mark (0.2 eV and 25%, with differences under 50% off and 85% right in sign). Trends between faces are barely tested. No measured case had a halogen, a precursor or a large ligand, or was on Mo or a compound.", "That check is of clean faces. Among spectators only two values were checked, water's binding among O on Ru and CO's barrier to burning among O on Rh (with 0.44 of a layer, against the measured 0.5), and the mean absolute error was 0.18 eV (20% of the mean size) in rev-vdW-DF2, 0.33 (37%) in r²SCAN+rVV10, 0.18 (21%) in optB88-vdW and 0.27 (30%) in RPBE. These are too few for a pass.", "A lower arrangement may exist. A fragment that is no step's reactant has seldom had such a start.", "Of 161 random states and tops on covered faces, a search twice as long from another seed found one lower by over 0.1 eV for 29 (18%), by 1.12 eV at most, and only a higher one for 25. It found one for 1 of the 2 that had none.", "In 14 random cases with no spin in the narrower cells, VASP's r²SCAN+rVV10 gave the saddles' heights over their two ends within 0.008 eV of this program's on average (1.0% of their mean size), and 0.04 eV at worst."], "search": "The learned potential PET-MAD relaxed 72 starts, and then 32 changes to the lowest. Some were set aside, as a spectator broke up (13 starts). Another learned potential relaxed the lowest again. DFT relaxed 4 of the proposed structures.", "reaction": "Ni(solid) → Ni*", "its_energy_eV": {"covered": {"rev-vdW-DF2": -0.62, "r²SCAN+rVV10": -0.66, "optB88-vdW": -0.56, "RPBE": -0.57, "range": "0.10 eV, 17% of their mean size (0.10 eV without RPBE)", "signs": "agree"}, "clean": {"rev-vdW-DF2": 0.96, "r²SCAN+rVV10": 1.2, "optB88-vdW": 0.92, "RPBE": 0.87}}, "rise_from_the_clean_face_eV": {"rev-vdW-DF2": -1.58, "r²SCAN+rVV10": -1.86, "optB88-vdW": -1.48, "RPBE": -1.44, "range": "0.42 eV, 26% of their mean size (0.38 eV without RPBE)", "signs": "agree"}, "in_rev-vdW-DF2": {"bonded": "Ni to 2 Al and 2 Ni; Ni to a spectator's Al (×4); Ni to a spectator's Cl", "bonded_on_the_clean_face": "Ni to 2 Al and 2 Ni", "bonds_to_the_slab_Å": {"Ni1–Al(s)": [2.41, 2.43], "Ni1–Ni(s)": [2.68, 2.7]}, "bader_charge_e": -1.64, "work_function_eV": {"the_layer_alone": 4.72, "with_it": 4.91}, "wavenumbers_cm-1": "180 188 202", "to_the_nearest_spectators_Å": ["Ni1–Al(l) 2.40", "Ni1–Al(l) 2.40", "Ni1–Al(l) 2.53", "Ni1–Al(l) 2.62", "Ni1–Cl(l) 2.33"], "structure_Å": "Ni1 0.00 0.00 1.64; Al(s) 0.85 1.24 -0.24; Al(s) -0.98 -1.17 -0.25; Ni(s) -1.68 1.25 -0.07; Ni(s) 1.59 -1.16 -0.18; Al(l) 0.65 -2.31 1.70; Al(l) 2.39 0.13 1.82; Al(l) -0.51 2.48 1.70; Al(l) -2.62 0.03 1.80; Cl(l) -1.26 -0.55 3.53"}, "run_times": ["a search for a fragment's layers with the learned potential PET-MAD (88 atoms): 1,740 s on 16 vCPUs (AMD EPYC).", "anneals by molecular dynamics, and relaxations with a learned potential, and not DFT (78 atoms): 109 s on one shared H100.", "relaxations with a learned potential, and not DFT, 2 runs (78 to 79 atoms): 1 to 2 s each on one shared H100.", "rev-vdW-DF2 relaxation of a slab in our DFT code, 8 runs (78 to 79 atoms): 44 to 204 s each on 16 vCPUs (AMD EPYC, Intel Xeon).", "rev-vdW-DF2 single point on a slab in our DFT code, with a search for lower electronic states, 4 runs (78 to 79 atoms): 31 to 288 s each on 16 vCPUs (AMD EPYC, Intel Xeon).", "a search for a fragment's poses with the learned potential PET-MAD (65 atoms): 42 s on 16 vCPUs (AMD EPYC).", "a search for a fragment's poses among spectators with the learned potential PET-MAD (79 atoms): 425 s on 16 vCPUs (AMD EPYC).", "r²SCAN+rVV10 single point on a slab in our DFT code, with a search for lower electronic states, 2 runs (78 to 79 atoms): 85 to 199 s each on 16 vCPUs (AMD EPYC, Intel Xeon).", "optB88-vdW single point on a slab in our DFT code, with a search for lower electronic states, 2 runs (78 to 79 atoms): 34 to 52 s each on 16 vCPUs (AMD EPYC, Intel Xeon).", "RPBE single point on a slab in our DFT code, with a search for lower electronic states, 2 runs (78 to 79 atoms): 34 to 66 s each on 16 vCPUs (Intel Xeon).", "rev-vdW-DF2 force constants of an adsorbate by finite differences in our DFT code (79 atoms): 127 s on 16 vCPUs (Intel Xeon)."]}